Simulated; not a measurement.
{"formula": "Mn2CuGa4", "space_group": "I4/mmm", "property": "electric field gradients and quadrupole couplings", "method": {"name": "r²SCAN", "program": "dft", "known_error": "In our tests on 74 crystals, none a known magnet or with a U, 83 quadrupole couplings lay typically 10% from the measured ones, but small ones can be far off, and in four salts with nearly degenerate d orbitals Fe's Mössbauer splittings were mostly 1.6 to 3 times too large."}, "notes": ["The gradients are for atoms at rest. Vzz is the tensor's principal value of largest size. A coupling is the size of eQVzz/h, for the isotope's tabulated quadrupole moment Q (Stone, IAEA, INDC(NDS)-0833, 2021).", "The gradients are those of the magnetic state, whose order, uneven filling of the orbitals or slight distortion can give a site a gradient or an asymmetry that the structure's symmetry forbids. Where it makes a site's atoms differ, the largest is given. An NQR line leaves out the hyperfine field of that order, which would split it.", "The remaining notes are on the crystal's structure and ground state.", "r²SCAN can give a metal moments that are too large, or that the real one lacks, and can choose the wrong order."], "caution": "Some of these results are doubtful; see the notes after them.", "values": {"sites": {"Mn": {"Vzz_1e21_V_per_m2": -2.0, "asymmetry": 0.87, "isotope": "55Mn", "quadrupole_coupling_size_MHz": 16.0, "highest_NQR_line_MHz": 4.32}, "Cu": {"Vzz_1e21_V_per_m2": 0.42, "asymmetry": 0.0, "Vzz_axis": "along c", "isotope": "63Cu", "quadrupole_coupling_size_MHz": 2.25, "highest_NQR_line_MHz": 1.13}, "Ga": {"Vzz_1e21_V_per_m2": 8.72, "asymmetry": 0.8, "isotope": "69Ga", "quadrupole_coupling_size_MHz": 36.0, "highest_NQR_line_MHz": 19.9}}}, "structure": {"cell": {"a": 6.068, "c": 5.704}, "sites": [["Mn", "4c", 0, 0.5, 0], ["Cu", "2a", 0, 0, 0], ["Ga", "8f", 0.25, 0.25, 0.25]], "relaxed_in": "r²SCAN", "starting_structure": "a calculated one from the Alexandria database"}, "ground_state": {"method": "r²SCAN", "program": "dft", "energy_above_hull_meV_per_atom": 79, "magnetic_order": "ferromagnetic", "kind_of_order_is_decided_in_this_method": false}, "notes_on_the_results": {"notes": ["At Cu, a coarser mesh of k-points changes the gradient by 9%.", "By Löwdin's projections, Cu's d orbitals hold 9.72 electrons, and dxy + dx²−y² − (dxz + dyz)/2 − dz² is −0.01, with z along the axis of Vzz. These counts move charge from anions to cations, so they compare only between sites with like neighbours, and to about 0.03 electron. A positive imbalance makes Vzz more positive, but uneven p orbitals, which aren't counted, often outweigh it.", "At Mn and Ga, a coarser mesh of k-points may change the gradient by up to a quarter, or by 0.04 × 10²¹ V/m² where it is small.", "Where the asymmetry is near 1, Vzz's sign and axis say little.", "The remaining notes are on the crystal's structure and ground state.", "The magnetic order is undecided, since the lowest states are too close to rank with confidence."]}, "run_times": {"this_property": ["r²SCAN single point with electric field gradients, 2 runs (7 atoms, spin-polarised): 34 s (1,944 k-points) and 62 s (16×16×16 k-mesh) on 16 vCPUs.", "r²SCAN single point (7 atoms, 768 k-points, spin-polarised): 50 s on 4 vCPUs (AMD EPYC).", "Together these used 29 vCPU-minutes."]}}